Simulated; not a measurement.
{"formula": "Rb2PbU3O12", "space_group": "R-3m", "property": "orbital make-up of the electronic states", "method": {"name": "r²SCAN, with Löwdin's projections of the states", "program": "our DFT code", "known_error": "In our tests on 61 crystals, our DFT code and VASP agreed within 0.05 eV on a centre and 1 point on a share nine times in ten, but another choice of orbitals often changes a share by 10 to 60% of itself, and typically moves a centre by 0.1 eV, or by 0.3 for an early metal's d and 0.7 for a metal's p."}, "notes": ["Our DFT code projects the states on free atoms' orbitals, made orthogonal by Löwdin's method, and our own script averages over energy, so counts and shares are approximate.", "A shell's centre is the mean energy of the middle 80% of its filled states, over all its element's atoms, and its marks are the means around their 10% and 90% points. Its count includes its share of the bonds, so a formally empty shell has one too.", "What a shell has below the lowest energy that is counted, as in the 2s bands of N, O and F, is left out, so its count can be short.", "Energies are from the valence-band top, and states are counted down to −12 eV, or −17 for Rb 4p and Pb 6s. A shell may have gaps between its marks, so its centre is a mean and needn't be a level. Weight in a distant band can pull a mark far out, and the centre too.", "In reality the 5f states of U are much changed by spin–orbit coupling and by correlation, which are left out, so their figures are only a rough guide.", "The shares of the highest filled and the lowest empty state are means over any states that are degenerate with them. Those within 0.3 eV can differ, since a flatter band nearby can outweigh that state.", "The rest of the states lies in shells that aren't named, such as most elements' outer s, or in no orbital, as between the atoms. Most metals' empty p shells aren't projected on, so their neighbours' counts and shares take in part of that weight.", "The d shell of U is wide enough to take in part of the neighbours' states, so its weight in the filled states can be too high.", "These states are calculated without spin–orbit coupling, which would split Pb 6p and Rb 4p.", "The remaining notes are on the crystal's structure and ground state.", "Where empty 5f levels set the gap, that in r²SCAN can be far narrower than a hybrid functional's, and we haven't tested it against measurement.", "With spin–orbit coupling a gap in r²SCAN is usually too narrow, so it needn't be nearer the real one than the gap without."], "structure": {"cell": {"a": 7.956, "c": 18.795}, "sites": [["Rb", "6c", 0, 0, 0.3786], ["Pb", "3a", 0, 0, 0], ["U", "9d", 0.5, 0, 0.5], ["O", "18h", 0.1273, 0.8727, 0.1856], ["O", "18h", 0.1308, 0.8692, 0.9363]], "relaxed_in": "r²SCAN", "starting_structure": "a calculated one from the Alexandria database"}, "values": {"filled_shells": {"Rb 4p": {"electrons_per_atom": 6.0, "centre_eV": -9.7, "lower_mark_eV": -9.8, "upper_mark_eV": -9.7}, "Pb 6s": {"electrons_per_atom": 1.0, "centre_eV": -6.97, "lower_mark_eV": -11.9, "upper_mark_eV": -3.9}, "Pb 6p": {"electrons_per_atom": 0.8, "centre_eV": -3.55, "lower_mark_eV": -4.4, "upper_mark_eV": -1.5}, "U 6d": {"electrons_per_atom": 1.7, "centre_eV": -3.04, "lower_mark_eV": -4.1, "upper_mark_eV": -1.7}, "U 5f": {"electrons_per_atom": 2.4, "centre_eV": -1.8, "lower_mark_eV": -3.0, "upper_mark_eV": -0.5}, "O 2p": {"electrons_per_atom": 4.6, "centre_eV": -1.97, "lower_mark_eV": -3.7, "upper_mark_eV": -0.4}}, "shares_within_0.3_eV_of_the_valence_band_top_percent": {"O 2p": 83, "U 5f": 9, "the rest": 8}, "shares_within_0.3_eV_of_the_conduction_band_bottom_percent": {"U 5f": 95, "Pb 6s": 2, "O 2p": 2, "the rest": 1}, "shares_of_the_highest_filled_state_percent": {"O 2p": 80, "U 5f": 8, "the rest": 12}, "shares_of_the_lowest_empty_state_percent": {"U 5f": 61, "Pb 6s": 18, "O 2p": 12, "the rest": 9}}, "ground_state": {"method": "r²SCAN", "program": "our DFT code", "energy_above_hull_meV_per_atom": 47, "magnetic_order": "none"}, "notes_on_the_results": {"notes": ["The highest energy at which Rb 4p holds most of the states is −9.65 eV, and the next band begins 2.25 eV above that."]}, "run_times": {"this_property": ["Our DFT code, r²SCAN single point with density of states (18 atoms, 4×4×4 k-mesh, 9×9×9 k-mesh for the density of states): 49 s on 16 vCPUs (Intel Xeon)."]}}